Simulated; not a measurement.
{"formula": "As2Se3", "space_group": "P2_1/c", "property": "point defect", "of": {"defect": "interstitial H"}, "method": {"name": "HSE06 supercell at one k-point, with the atoms relaxed from where r²SCAN+rVV10 left them after a search in PBEsol, and corrected for its size, with r²SCAN+rVV10's changes of energy in a larger supercell of 120 atoms", "program": "VASP 6.6.1, with our DFT code for the band gap and the permittivities, and pydefect 0.10.1 for the correction", "known_error": "Hydrogen's levels were 0.09 eV from measured ones on average in eight semiconductors; those tests had no larger supercell and no relaxation in the hybrid."}, "notes": ["Charges from +1 to −1 were calculated, in a supercell of 60 atoms whose images lie 10.0 Å apart. There, at one mean-value k-point, away from Γ, VASP relaxed 37 defect structures with PBEsol, and then, with r²SCAN+rVV10, the best at each charge that the defect held. A relaxation stops, often at its first step in the second functional, once it is predicted to gain under 4 meV more in the first or 8 meV in the second, and that gain is counted. One that runs out of steps may have up to 50 meV left. The size correction (after Kumagai and Oba) uses a static permittivity of 7.4 to 14.9 by axis.", "Only its likeliest places were calculated, so a lower one may have been missed. Only the nearest neighbours are listed, so longer bonds may be left out.", "The remaining notes are on the crystal's structure and ground state.", "The gap in r²SCAN+rVV10 is typically 20 to 30% too narrow, by our tests."], "values": {"host_band_gap_eV": 2.07, "stable_charges": [1, -1], "transition_levels": [{"charges": "+1/-1", "above_valence_band_eV": 1.17, "below_conduction_band_eV": 0.9}]}, "structure": {"cell": {"a": 4.327, "b": 10.001, "c": 12.799, "beta": 109.23}, "sites": [["As", "4e", 0.1074, 0.1756, 0.4892], ["As", "4e", 0.374, 0.1972, 0.7646], ["Se", "4e", 0.1291, 0.6195, 0.5972], ["Se", "4e", 0.3164, 0.0914, 0.3468], ["Se", "4e", 0.4409, 0.7022, 0.3782]], "relaxed_in": "r²SCAN+rVV10", "starting_structure": "a measured one from the Crystallography Open Database"}, "ground_state": {"method": "r²SCAN+rVV10", "program": "our DFT code", "energy_above_hull_meV_per_atom": 0, "magnetic_order": "none"}, "notes_on_the_results": {"notes": ["VASP then relaxed the perfect cell and three of the defect's structures in HSE06, on the same lattice but without dispersion forces. The perfect cell's atoms moved by up to 0.04 Å, which gained 0.13 eV, and the defect's structures were given the same moves beforehand. The valence-band top is the perfect cell's highest level, moved by r²SCAN's step from its k-point to the true top. The gap of 2.07 eV is HSE06's by our DFT code on r²SCAN's structure, plus the 0.07 eV by which relaxing widened it at the cell's k-point.", "With r²SCAN+rVV10, VASP also relaxed the states that are stable or nearly so in a larger supercell, of 120 atoms whose images lie 15.7 Å apart, and corrected them likewise. That changed their energies by −0.02 eV at +1, 0.00 eV at 0 and −0.03 eV at −1. HSE06 wasn't run in that cell, and its energies at those charges are given the same changes.", "As the Fermi level rises through the gap, the defect's charge goes from +1 to −1. (+1/−1) lies 1.17 eV above the valence-band top and 0.90 eV below the conduction-band bottom. It takes more than one electron at once (negative U), and there the charge 0 lies 0.32 eV higher.", "Counting from the valence-band top, the study from r²SCAN+rVV10's energies, in HSE06's gap of 2.00 eV on r²SCAN's structure, has (+1/−1) at 1.07 eV.", "At a charge of +1, it has 1 Se at 1.51 Å. At a charge of −1, it has 1 As at 1.55 Å, and one Se atom has moved 0.8 Å away from it.", "The defect's own relaxation in HSE06 gained 0.03 eV at +1, 0.02 eV at 0 and 0.01 eV at −1.", "From H₂ gas at 1000 K and 1 bar, whatever else that would form, H⁺ costs 0.45 eV with the Fermi level at the valence-band top.", "The following capture's numbers are only for information, and aren't settled, since one of its two states isn't counted as stable. At a charge of 0 the defect can capture an electron from the conduction-band bottom, which frees 1.22 eV. The atoms then move, by 5.6 amu^½ Å in mass-weighted distance, and give 0.47 eV to phonons, so the emission peaks at 0.75 eV. Of that relaxation, 0.05 eV is the correction for the cell's size, mostly for the ions' polarisation beyond it. The motion and its forces are only those within the cell. By the forces that set off that motion, the phonons' mean energy is 41 meV, and so the Huang–Rhys factor is 11. That makes the band 0.33 eV wide at half its height in the cold, and 0.40 eV at 300 K. The two states' parabolas cross 0.30 eV up, which is the classical barrier to capture without light. Any error in HSE06's gap passes into these energies. This capture is at the level (0/−1), 0.86 eV above the valence-band top and 1.22 eV below the conduction-band bottom. That isn't among the levels above, since the state at a charge of 0 misses being stable by 0.32 eV where it comes nearest. In that state, with one unpaired electron and 65% of the atoms' spin on one Se and one As, it has 1 As at 1.55 Å."]}, "run_times": {"this_property": ["Our DFT code, r²SCAN single point (20 atoms, 20 k-points): 11 s on 4 vCPUs (AMD EPYC).", "Our DFT code, r²SCAN single point (20 atoms, 84 k-points): 28 s on 16 vCPUs (Intel Xeon).", "Our DFT code, r²SCAN single point with band energies, 4 runs (20 atoms): from 7 s (48 k-points, bands at 4 k-points) to 19 s (20 k-points, bands at 61 k-points) on 16 vCPUs, summing to 57 s.", "Our DFT code, HSE06 single point with band energies (20 atoms, 24 k-points, bands at 6 k-points): 3.5 min on 32 vCPUs (AMD EPYC).", "Our DFT code, r²SCAN DFPT Γ-point phonons, permittivity and Born charges with their ground state (20 atoms, 45 k-points, 140-point k-mesh for the density and further k-points of its own for the field's response): 4.2 min on 16 vCPUs (AMD EPYC).", "pydefect, finite-size charge corrections, 46 runs: 1 to 3 s each on 4 vCPUs, summing to 95 s.", "Its runs, timed or not, include those on the perfect crystal, and the semilocal search for the defect's structures."]}}